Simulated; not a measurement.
{"material": "amorphous In₅₉Sn₂₄Si₁₇ oxide", "family": "amorphous oxide semiconductors", "design": {"base": "In", "second": "Sn", "second_percent": 24, "third": "Si", "third_percent": 17, "fourth": null, "fourth_percent": 0}, "nominal_atomic_percent": {"In": 21.81, "O": 63.03, "Si": 6.28, "Sn": 8.87}, "method": "The learned potential PET-MAD-S 1.6 cooled 6 melts of about 101 atoms (starting temperature 3400 to 4100 K) at 75 to 90 K/ps, with its pressure corrected to DFT's, to 45% of their starting temperature, and then to 300 K in a few ps. r²SCAN+rVV10 then relaxed each glass's atoms and volume at 0 K. Springs kept the hot anions from pairing. So fast a quench leaves more disorder than a real glass has, and the composition may really crystallise or unmix. VASP then calculated the cells in r²SCAN+rVV10 at one k-point, without spin. A cell counts as relaxed if no force is over 0.15 eV/Å. A learned potential proposes how the ions follow a strain or a field, and directions in which it slides are pinned. That can leave one cell's modulus a fifth too high. The moduli are Voigt's averages, an upper bound. Neighbours are counted within 1.32 times the cation's usual distance to its three nearest anions, and their means are over the cations. The mean bond length averages each kind of bond's median. The formation energy is from the elements' crystals and molecules, whose runs had their own cutoff and k-meshes, with no correction. The electrons' responses are plain r²SCAN's. ε∞ is from our DFT code, by perturbation theory on a 3×3×3 mesh, with the cells as VASP had relaxed them. The ions' part of κ is VASP's, with Born charges from a finite field at one k-point. The spectrum is VASP's, of independent electrons on a 3×3×3 mesh, with the empty bands raised by HSE06's shift. Tauc's line is fitted where α is 30,000 to 200,000 per cm, and no gap is given where it ends well below the cells' lowest transitions. The index is at 633 nm, from our DFT code's ε∞, with that spectrum's dispersion.", "check_against_measurements": {"summary": "Against measurements on dense films and bulk glasses of oxides and oxynitrides, this method's mean error, and its root-mean-square error in a change, were: density 1% low and 5% (45 cases); Young's modulus 18% low and 21% (29 cases); index 1% high and 3% (34 cases); dielectric constant κ 3% low and 37% (76 cases); Tauc gap 13% low and 23% (31 cases, and 1 with no value). Over amorphous materials of all sorts, they were 1% high and 2% for 50 bond lengths, and 1% high and 13% for 53 coordination numbers. No formation energy or thermal conductivity was compared. Those cases had ε∞ from VASP's finite field at one k-point, so the index and κ with our DFT code's ε∞ haven't been compared with measurements.", "properties": {"density": {"bar": "met", "least_change_taken_as_resolved": "12%"}, "Young's modulus": {"bar": "missed, with an error in a change of 21% (23% among films), against a bar of 11% and 64% for predicting no change", "least_change_taken_as_resolved": "26%"}, "refractive index": {"bar": "missed, with an error in a change of 4.1% among films, against a bar of 3.5% and 19% for predicting no change", "least_change_taken_as_resolved": "7%"}, "dielectric constant κ": {"bar": "missed, with an error in a change of 37% (45% among films), against a bar of 15% and 90% for predicting no change", "least_change_taken_as_resolved": "57%"}, "mean bond length": {"bar": "missed, with an error in a change of 2.7% among films, against a bar of 2% and 22% for predicting no change", "least_change_taken_as_resolved": "4%"}, "mean coordination number": {"bar": "missed, with an error in a change of 13% (15% among films), against a bar of 10% and 69% for predicting no change", "least_change_taken_as_resolved": "17%"}}}, "density_g_per_cm3": {"mean": 6.092, "standard_error": 0.057, "cells": 6}, "youngs_modulus_gpa": {"mean": 105.817, "standard_error": 1.845, "cells": 6}, "refractive_index": {"mean": 2.041, "standard_error": 0.004, "cells": 4}, "static_dielectric_constant": {"mean": 13.513, "standard_error": 0.606, "cells": 4}, "mean_coordination": {"mean": 5.415, "standard_error": 0.026, "cells": 6}, "mean_bond_length_angstrom": {"mean": 2.067, "standard_error": 0.002, "cells": 6}, "formation_energy_ev_per_atom": {"mean": -1.994, "standard_error": 0.008, "cells": 6}, "reuss_lower_bound_on_youngs_modulus_gpa": 95.675, "neighbours": {"In": {"O": {"number": 5.674, "median_distance_angstrom": 2.161}}, "O": {"In": {"number": 1.961, "median_distance_angstrom": 2.161}, "Si": {"number": 0.403, "median_distance_angstrom": 1.637}, "Sn": {"number": 0.812, "median_distance_angstrom": 2.055}}, "Si": {"O": {"number": 4.053, "median_distance_angstrom": 1.637}}, "Sn": {"O": {"number": 5.741, "median_distance_angstrom": 2.055}}}, "notes_on_the_results": {"remarks": ["HSE06's highest filled and lowest empty levels at Γ, which may be a defect's, lie 2.66, 2.44, 2.46, 2.68 eV apart in the cells. It puts the six levels on each side of the gap 1.12 eV further apart, on average, than r²SCAN does.", "No Tauc gap is given, since the fitted line ends below the cells' lowest transitions.", "The cells' own indices are 2.040, 2.033, 2.041, 2.051, and those cells' mean density is 6.110 g/cm³."]}, "run_times": ["r²SCAN response to a field in our DFT code, 4 runs (100 to 103 atoms): 30 to 34 s each on one H100."]}